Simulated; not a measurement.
{"formula": "ScAsTe", "space_group": "P4/nmm", "property": "band gap", "method": {"name": "HSE06, without phonons or spin–orbit coupling, but for the values that name the coupling", "program": "dft", "known_error": "In our tests HSE06 closed several narrow gaps, of up to 0.3 eV, and an optical one of 0.75 eV. A zero can also be false where the real crystal has a lower symmetry."}, "notes": ["The calculation keeps the crystal's symmetry, so it could miss a gap that needs orbitals or charges to order, or atoms to pair."], "structure": {"origin_choice": 2, "cell": {"a": 3.911, "c": 8.773}, "sites": [["Sc", "2c", 0.25, 0.25, 0.2477], ["As", "2a", 0.75, 0.25, 0], ["Te", "2c", 0.25, 0.25, 0.6313]], "relaxed_in": "r²SCAN", "starting_structure": "a calculated one from the Alexandria database"}, "values": {"band_gap_eV": 0.0, "band_gap_with_spin_orbit_eV": 0.0}, "ground_state": {"method": "r²SCAN", "program": "dft", "energy_above_hull_meV_per_atom": 73, "band_gap_eV": 0.0, "band_gap_with_spin_orbit_eV": 0.0, "magnetic_order": "none"}, "notes_on_the_results": {"notes": ["When HSE06 is made self-consistent with spin–orbit coupling, there is still no gap.", "The remaining notes are on the crystal's structure and ground state.", "Another structure of this formula, one from Alexandria in space group Pnma, lies 20 meV per atom below the crystal."]}, "run_times": {"this_property": ["HSE06 single point with band energies (6 atoms, 147 k-points, bands at 9 k-points): 1.9 min on 16 vCPUs (AMD EPYC).", "r²SCAN+SOC single point with band energies (6 atoms, 196 k-points, with a search for the band edges over many further k-points): 16 s on 16 vCPUs (AMD EPYC).", "HSE06+SOC single point with band energies (6 atoms, 147 k-points, bands at 3 k-points): 5.7 min on 16 vCPUs (AMD EPYC).", "Together these used 2.1 vCPU-hours."]}}